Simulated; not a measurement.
{"formula": "ZrFeAl5", "space_group": "P4/mmm", "property": "magnetic moments under pressure", "method": {"name": "r²SCAN, from cells of slightly less and more volume with the shape and atoms relaxed, at 0 K", "program": "dft", "known_error": "In our tests of r²SCAN on three strongly magnetic metals, the net moment's fall with pressure was within 12% of the measured one in two of them, but three times too small in YFe₂, and in 29 crystals whose d ln m/d ln V was 1 or more, another meta-GGA found no magnetic order in half, and typically differed by a factor of two in the rest."}, "notes": ["The remaining notes are on the crystal's structure and ground state.", "r²SCAN puts the magnetic metals Cr, Fe and Co too low in energy beside many of their compounds, so one that has been made can seem unstable, most of all where that element is among its competing phases.", "r²SCAN can give a metal moments that are too large, or that the real one lacks, and can choose the wrong order."], "structure": {"cell": {"a": 4.101, "c": 6.743}, "sites": [["Zr", "1a", 0, 0, 0], ["Fe", "1b", 0, 0, 0.5], ["Al", "1c", 0.5, 0.5, 0], ["Al", "4i", 0, 0.5, 0.3072]], "relaxed_in": "r²SCAN", "starting_structure": "a calculated one from the Open Quantum Materials Database"}, "values": {"log_moment_slope_with_log_volume": 3.99, "hydrostatic_bulk_modulus_GPa": 109}, "ground_state": {"method": "r²SCAN", "program": "dft", "energy_above_hull_meV_per_atom": 21, "magnetic_order": "antiferromagnetic"}, "notes_on_the_results": {"notes": ["With 2% less and more volume (steps of 0.02 in ln V), and the shape and atoms relaxed, in the same magnetic order, the pressure changes by +2.26 and −2.09 GPa, which is a bulk modulus of 109 GPa. Each 1% of volume changes a by 0.34% and c by 0.31%.", "The integral of the spin density's size, which is 0.26 μB per atom, changes by −8.44% when squeezed and by +7.51% when stretched, so d ln m/d ln V is 3.99."]}, "run_times": {"this_property": ["r²SCAN relaxation in a fixed cell, 5 runs (14 atoms, 392 k-points, spin-polarised): from 12 s (1 step) to 37 s (2 steps) on 16 vCPUs, summing to 2.1 min."]}}